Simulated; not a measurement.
{"formula": "Ti5Al2Sb", "space_group": "I4/mcm", "property": "orbital make-up of the electronic states", "method": {"name": "r²SCAN, with Löwdin's projections of the states", "program": "our DFT code", "known_error": "In our tests on 61 crystals, our DFT code and VASP agreed within 0.05 eV on a centre and 1 point on a share nine times in ten, but another choice of orbitals often changes a share by 10 to 60% of itself, and typically moves a centre by 0.1 eV, or by 0.3 for an early metal's d and 0.7 for a metal's p."}, "notes": ["Our DFT code projects the states on free atoms' orbitals, made orthogonal by Löwdin's method, and our own script averages over energy, so counts and shares are approximate.", "A shell's centre is the mean energy of the middle 80% of its filled states, over all its element's atoms, and its marks are the means around their 10% and 90% points. Its count includes its share of the bonds, so a formally empty shell has one too.", "Energies are from the Fermi level, and states are counted down to −17 eV. A shell may have gaps between its marks, so its centre is a mean and needn't be a level. Weight in a distant band can pull a mark far out, and the centre too.", "Densities of states are of both spins, and are converged to about 5%, except beside narrow peaks and in dips. Those at the Fermi level are averaged over about 0.1 eV, so beside a steep edge they take in its tail.", "The rest of the states lies in shells that aren't named, such as most elements' outer s, or in no orbital, as between the atoms. Most metals' empty p shells aren't projected on, so their neighbours' counts and shares take in part of that weight.", "These states are calculated without spin–orbit coupling, which would split Sb 5p."], "caution": "The crystal's structure or ground state is in some doubt; see the notes after the results.", "structure": {"cell": {"a": 6.925, "c": 11.612}, "sites": [["Ti", "4c", 0, 0, 0], ["Ti", "16l", 0.1596, 0.6596, 0.1541], ["Al", "8h", 0.3659, 0.8659, 0], ["Sb", "4a", 0, 0, 0.25]], "relaxed_in": "r²SCAN", "starting_structure": "a calculated one from the Alexandria database"}, "values": {"filled_shells": {"Ti 3d": {"electrons_per_atom": 3.0, "centre_eV": -1.19, "lower_mark_eV": -3.8, "upper_mark_eV": -0.2}, "Al 3p": {"electrons_per_atom": 2.5, "centre_eV": -2.28, "lower_mark_eV": -5.4, "upper_mark_eV": -0.7}, "Sb 5s": {"electrons_per_atom": 1.5, "centre_eV": -10.49, "lower_mark_eV": -10.8, "upper_mark_eV": -7.7}, "Sb 5p": {"electrons_per_atom": 3.7, "centre_eV": -3.81, "lower_mark_eV": -5.2, "upper_mark_eV": -1.9}}, "states_at_the_fermi_level_per_eV_per_atom": 0.84, "mean_states_per_eV_per_atom_in_ranges_from_the_fermi_level": {"−1.5 to 0 eV": 1.1, "−0.3 to 0 eV": 1.17, "0 to 0.3 eV": 0.67, "0 to 1.5 eV": 0.72}, "shares_at_the_fermi_level_percent": {"Ti 3d": 87, "Al 3p": 7, "Sb 5p": 1, "the rest": 5}, "states_at_the_fermi_level_per_eV_per_atom_of_its_element": {"Ti 3d": 1.17, "Al 3p": 0.23, "Sb 5s": 0.006, "Sb 5p": 0.058}}, "ground_state": {"method": "r²SCAN", "program": "our DFT code", "energy_above_hull_meV_per_atom": 75, "magnetic_order": "antiferromagnetic"}, "notes_on_the_results": {"notes": ["Within 1.5 eV of the Fermi level the density of states, per eV and atom and averaged over about 0.1 eV, is highest (1.46) at −0.40 eV. It stays above half of that from −1.63 to +0.08 eV, which reaches beyond those 1.5 eV. Within 1.5 eV of the Fermi level it is lowest (0.44) at +0.95 eV.", "The remaining notes are on the crystal's structure and ground state.", "DFT often gives a metal weak moments that the real one lacks, so this one's may not be real."]}, "run_times": {"this_property": ["Our DFT code, r²SCAN single point with density of states (32 atoms, 75 k-points, 600-point k-mesh for the density of states, spin-polarised): 2.7 min on 16 vCPUs (AMD EPYC)."]}}